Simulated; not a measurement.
{"material": "amorphous Ti₅₈Nb₁₉Al₁₄La₉ oxide", "nominal_atomic_percent": {"Al": 4.7, "La": 3.02, "Nb": 6.38, "O": 66.44, "Ti": 19.46}, "how_its_cells_were_made": "The learned potential PET-MAD-S 1.6 cooled 6 melts of about 99 atoms (starting temperature 2800 to 3400 K) at 61 to 75 K/ps, with its pressure corrected to DFT's, to 45% of their starting temperature, and then to 300 K in a few ps. VASP, in r²SCAN+rVV10 without spin, then relaxed each glass's atoms and volume at 0 K. Springs kept the hot anions from pairing. So fast a quench leaves more disorder than a real glass has, and the composition may really crystallise or unmix.", "cells": 6, "density": {"method": "The volume that VASP's r²SCAN+rVV10 gave after the learned potential's quench.", "known_error": "It was 4% from the measured density (root mean square) in 45 oxide glasses and dense films.", "g_per_cm3": 4.37}, "thermal_conductivity": {"method": "Calculated by the harmonic theory of Allen and Feldman, in r²SCAN+rVV10 without spin, by our plane-wave PAW DFT code. That relaxed each cell's atoms again at its volume, to 0.003 eV/Å, and found its force constants by perturbation theory, at 500 eV and Γ. They were interpolated to 4×4×4 wavevectors, with the long-ranged forces of the Born charges. A mode's diffusivity sums its couplings to the others by the heat flux, and we gave that sum's delta function a Gaussian's standard deviation of 1.2 to 1.3 meV, which is four spacings of the lower half of the modes. The modes have Bose–Einstein statistics, and the structure is frozen at every temperature. Anharmonicity, the long free paths of sound waves, any electrons' heat and a film's interfaces are left out.", "known_error": "It usually reads low, and it failed its check on films. For about 55 bulk oxide glasses at room temperature, it gave a median 0.8 of the measured value, and 0.65 to 1.1 for eight in ten. About a quarter of those were measured as diffusivities, which we multiplied by our own heat capacities. For 19 oxide and nitride films the median was 0.8 too, but that range was 0.5 to 1.6, and it predicted the changes between one laboratory's films no better than assuming none. In–Zn and In–Ga–Zn oxides read 0.45 to 0.75, and no oxide of Hf or Zr could be checked. Other temperatures are nearly unchecked, and the cold values can be much lower still, as Si₃N₄'s was at 100 K.", "numerical_tests": "In tests on three to fourteen oxide cells each, other k-points, a higher cutoff or HSE06 moved the value at 300 K by under 2%. Twice the atoms moved Al₂O₃'s by 2%, and SiO₂'s by −1 ± 8%. VASP's force constants, with our own sum, agreed within 3% in two cells.", "cautions": ["Some of these results are doubtful; see the notes after them."], "at_300_k_w_per_m_k": 1.06, "its_standard_error_over_the_cells": 0.02, "by_cell_at_300_k_w_per_m_k": {"1": 1.08, "2": 1.08, "3": 0.958, "4": 1.09, "5": 1.07, "6": 1.07}, "thermal_diffusivity_at_300_k_mm2_per_s": 0.419, "by_temperature_w_per_m_k": {"100 K": 0.467, "150 K": 0.688, "200 K": 0.852, "250 K": 0.971, "300 K": 1.06, "400 K": 1.17, "500 K": 1.23, "600 K": 1.27}, "notes_on_the_results": {"cautions": ["In cell 5, some interpolated modes away from Γ are imaginary, and are left out."]}}, "minimum_thermal_conductivity": {"method": "Cahill and Pohl's formula, for comparison, with the speeds of sound from Voigt's averages of VASP's r²SCAN+rVV10 elastic constants. For those a learned potential proposed how the ions follow a strain.", "known_error": "For about 75 oxides and nitrides, the value at 300 K was a median 1.0 times the measured one, and 0.7 to 1.6 for eight in ten. Such cells' Young's moduli average about a fifth under the measured ones, so the speeds are probably a tenth low.", "longitudinal_and_transverse_speeds_km_per_s": [6.16, 3.22], "at_300_k_w_per_m_k": 1.1, "at_high_temperature_w_per_m_k": 1.3}, "thermodynamics": {"method": "Our harmonic sums over the same r²SCAN+rVV10 modes of our DFT code, at constant volume.", "known_error": "They weren't checked against measurements. They leave out anharmonicity, expansion, the glass transition and the configurational entropy.", "heat_capacity_j_per_g_k": {"100 K": 0.211, "150 K": 0.339, "200 K": 0.441, "250 K": 0.519, "300 K": 0.577, "400 K": 0.653, "500 K": 0.697, "600 K": 0.724}, "vibrational_entropy_at_300_k_j_per_k_and_mole_of_atoms": 17.5, "zero_point_energy_mev_per_atom": 74.8}, "vibrations": {"method": "Our sums over the same harmonic r²SCAN+rVV10 modes and Allen–Feldman diffusivities of our DFT code, with the cells pooled. A participation ratio is 1 where all atoms share a mode's energy equally.", "known_error": "They weren't checked against measurements. In four cells of various glasses, VASP's wavenumbers agreed within about 5 cm⁻¹ (root mean square). So small a cell describes the lowest band poorly, and overstates a localised mode's participation ratio.", "columns": ["per cent of the modes", "their mean diffusivity in mm²/s", "per cent of the conductivity at 300 K", "their mean participation ratio at Γ", "per cent of the infrared intensity at Γ, by the Born charges of every cell"], "by_wavenumber_per_cm": {"0 to 50": [1.0, 1.271, 4.2, 0.13, 0.1], "50 to 100": [4.9, 0.608, 9.7, 0.21, 0.8], "100 to 150": [7.3, 0.513, 11.9, 0.34, 1.7], "150 to 200": [8.1, 0.463, 11.7, 0.42, 3.7], "200 to 250": [8.7, 0.442, 11.5, 0.46, 6.0], "250 to 300": [8.7, 0.427, 10.6, 0.47, 7.6], "300 to 350": [8.2, 0.399, 8.9, 0.46, 8.8], "350 to 400": [7.4, 0.369, 7.0, 0.44, 8.8], "400 to 450": [7.2, 0.337, 5.7, 0.42, 11.1], "450 to 500": [6.8, 0.316, 4.7, 0.38, 9.2], "500 to 550": [6.1, 0.308, 3.7, 0.38, 10.6], "550 to 600": [5.5, 0.3, 3.0, 0.34, 8.5], "600 to 650": [4.3, 0.302, 2.1, 0.31, 6.5], "650 to 700": [3.6, 0.312, 1.6, 0.3, 4.7], "700 to 750": [2.9, 0.305, 1.2, 0.28, 3.5], "750 to 800": [2.9, 0.31, 1.0, 0.27, 2.9], "800 to 850": [2.7, 0.297, 0.8, 0.23, 2.4], "850 to 900": [2.2, 0.288, 0.6, 0.15, 1.8], "900 to 950": [1.1, 0.195, 0.2, 0.1, 0.8], "950 to 1000": [0.4, 0.058, 0.0, 0.04, 0.4]}}, "dielectric_response": {"method": "Perturbation theory in r²SCAN+rVV10 by our DFT code, on a shifted 2×2×2 mesh, with the ions' part from the harmonic modes at Γ. One soft mode can dominate that part in a cell, so these are medians over every cell.", "known_error": "These weren't themselves checked against measurements. In 356 oxide cells both constants were a median 2% above those of a method in VASP, whose static constant erred by about 25% against measured oxides. That one was 1.6 to 1.8 times too high for five of nine films with much La or Zr, and only 0.4 to 0.6 of the four highest measured constants, those of Nb₂O₅, SrTa₂O₆, LaLuO₃ and a bismuth borate.", "electronic_dielectric_constant": 4.97, "static_dielectric_constant": 26.3, "mean_born_charges_e": {"Al": 3.4, "La": 4.54, "Nb": 6.0, "O": -2.52, "Ti": 5.08}}, "run_times": ["r²SCAN+rVV10 relaxation, perturbation theory with a field and Allen–Feldman sums in our DFT code, 6 runs (98 to 102 atoms): 387 to 605 s each on 16 vCPUs (AMD EPYC)."]}